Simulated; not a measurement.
{"formula": "BaSrZrO4", "space_group": "I4mm", "property": "large polarons", "method": {"name": "r²SCAN, by Fröhlich's model and Feynman's solution of it, from the band masses, the Born charges and the vibrations at Γ", "program": "dft", "known_error": "In our tests on six simple semiconductors and halides, the electrons' coupling lay within 20% of the value that follows from measurements in five (listed by Devreese, arXiv:cond-mat/0004497) and was half of it in CuCl (whose measured phonon we took from memory), and holes, edges of d or f bands and compounds of Pb, Bi or Po weren't tested."}, "notes": ["Masses are in electron masses, at the polar phonons' energy from each band edge, and α is the Fröhlich coupling. The model leaves out short-range forces, which can trap a carrier whatever its α.", "Here k is in the reciprocal vectors of the cell that is given.", "The remaining notes are on the crystal's structure and ground state.", "The gap in r²SCAN is typically 20 to 30% too narrow, by our tests."], "caution": "Some of these results are doubtful; see the notes after them.", "structure": {"cell": {"a": 4.159, "c": 13.121}, "sites": [["Ba", "2a", 0, 0, 0], ["Sr", "2a", 0, 0, 0.2942], ["Zr", "2a", 0, 0, 0.6505], ["O", "2a", 0, 0, 0.4868], ["O", "2a", 0, 0, 0.8095], ["O", "4b", 0, 0.5, 0.1544]], "relaxed_in": "r²SCAN", "starting_structure": "a calculated one from the Alexandria database"}, "values": {"electron_frohlich_coupling": 3.94, "electron_polaron_binding_meV": 196, "electron_polaron_mass_m_e": 2.4, "hole_frohlich_coupling": null, "hole_polaron_binding_meV": null, "hole_polaron_mass_m_e": null, "mean_longitudinal_polar_phonon_meV": 48}, "ground_state": {"method": "r²SCAN", "program": "dft", "energy_above_hull_meV_per_atom": 48, "magnetic_order": "none"}, "notes_on_the_results": {"notes": ["ε∞ is 4.03 and ε₀ is too large to be sure of, and 1/ε∞ − 1/ε₀, as a mean over directions, is 0.244. The longitudinal polar modes that screen most lie between 14 and 85 meV. One mean stands for them only roughly.", "Electrons, at Γ: the conductivity mass is 0.57, and α uses ⟨√m⟩² = 0.79. Summed over the polar modes, α is 3.94, and with a mean phonon of 47 meV the length √(ħ/2mω) is 10.2 Å. The polaron is bound by 196 meV, and its mass is 2.4. With the band's anisotropy, the coupling adds to the polaron's mass, to first order, as α = 5.48 would in a round band. By direction and band, the masses run from about 0.37 to 26 or more, so one mass stands for them only roughly. The band is no ellipsoid, and by a rough estimate its warping could change the polaron's mass by a tenth to a fifth. At 0.48 Å⁻¹ from this edge the band is still within 0.03 eV of it, so these carriers' values are rough.", "Holes, at the zone-boundary point k = (0.5, 0.5, 0): the conductivity mass is 2.0, and α uses ⟨√m⟩² = 2.0. Summed over the polar modes, α is 6.29, and with a mean phonon of 48 meV the length √(ħ/2mω) is 6.3 Å. The polaron is bound by 342 meV, and its mass is 22. With the band's anisotropy, the coupling adds to the polaron's mass, to first order, as α = 7.24 would in a round band. By direction and band, the masses run from about 1.2 to 6.5 or more, so one mass stands for them only roughly. The polaron's binding and mass are unsure, since so strongly coupled a carrier may well trap itself and hop, which a large polaron's model doesn't describe. None of these numbers for the holes counts as a value, since in r²SCAN another valley at a point near k = (0.24, 0, 0), or a flat stretch of the band, lies within 0.05 eV of their edge, and the model leaves that out.", "Each band within 0.12 eV of an edge is calculated out to 0.4 Å⁻¹ from it, and interpolated smoothly between the calculated directions. The conductivity mass is from the carriers' mean squared speed in those bands, by Boltzmann's weights. Their kT is set to two fifths of the phonons' energy, so that a parabolic band's current would be carried at that energy.", "For the coupling and the range of masses, a band is taken as a parabola in each direction, which understates α and the polaron's mass where it flattens further out. Where it doesn't reach the phonons' energy, the parabola is fitted where it comes nearest to that, and is rough. In the coupling, a split-off band counts by its Boltzmann factor at 300 K, or is left out if it's over 0.04 eV away and flat in some direction. A polaron's mass is the conductivity mass times the factor that Feynman's whole solution gives for the ellipsoid that best fits its band.", "The lowest vibration at Γ, at 19 cm⁻¹, is too near zero to tell whether the crystal would distort.", "The stiffness against its softest strain is too small, or too uncertain, to tell whether the structure is mechanically stable."]}, "run_times": {"this_property": ["r²SCAN DFPT Γ-point phonons, permittivity and Born charges with their ground state (7 atoms, 100 k-points, further k-points of its own for the field's response): 58 s on 4 vCPUs (Intel Xeon).", "r²SCAN single point with band energies, 4 runs (7 atoms, 100 k-points): from 9 s (bands at 7 k-points) to 27 s (bands at 49 k-points) on 4 vCPUs (Intel Xeon), summing to 65 s.", "r²SCAN single point with band energies (7 atoms, 100 k-points, bands at 169 k-points): 37 s on 4 vCPUs (Intel Xeon).", "Together these used 11 vCPU-minutes."]}}